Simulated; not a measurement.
{"property": "migration barrier of a dopant or an impurity", "host": "SiC", "host_structure": "4H", "guest": "Zr", "defect": "interstitial Zr", "charge": 0, "unpaired_electrons": 2, "choice_of_charge": "A rough first look in r²SCAN tried the charges +4, +3, +2, +1 and 0. This one was taken as the lowest of those over part of the gap. It needn't be the stable one at a given Fermi level.", "definition": "The highest point of the lowest path that was found on which the guest can travel without end in at least one direction, counted from the defect's lowest form (a form is a relaxed local minimum), at a fixed charge and spin. As for diffusion in equilibrium, the path needn't pass through that form, though a guest that starts there has to get out of it first. The guest may take a host atom's site while that atom stays beside it (within 3.3 Å for the lowest form, unless the path has a lower one, and about 4.7 Å on the way, or 0.3 Å more in the larger cell). It leaves out the energy to form the defect, and any trapping at others.", "method": "Plane-wave PAW DFT in our DFT code, on the host's r²SCAN lattice, with the supercell fixed and all atoms free. Forms were relaxed from many starts and joined by climbing-image elastic bands, in r²SCAN at 420 eV, in 96 sites with one mean-value k-point. The search then went on from its low forms and hops in 400 sites with one mean-value k-point. In all it took 291 relaxations and 303 bands in r²SCAN. r²SCAN's barrier is from single points on the deciding structures, at 520 eV with 2×2×2 k-points. HSE06's adds to each of those the change from r²SCAN to HSE06 in the 96-site cell, where both relaxed the forms and the bands. HSE06 had no search of its own. The number of unpaired electrons was held, and a path on which it changes could be lower. There is no zero-point, thermal, spin–orbit or added dispersion term.", "known_errors": "Against measured barriers of interstitials, r²SCAN missed 13 in covalent semiconductors, mostly silicon, by 0.11 eV on average (at worst 0.75 too low); 5 of H, Li and He in TiO₂, SnO₂ and In₂O₃ by 0.42 eV on average (at worst 1.15 too low); and 10 loosely measured ones, most in nitrides, by 0.43 eV on average (at worst 1.15 too low). HSE06 did about as well. None was of a halogen or in HfO₂, ZrO₂ or Al₂O₃, and a measured barrier can include trapping or be along a harder direction. The search can miss a lower form or path. A second one, with other random starts and twice the effort, moved 3 of 97 barriers by over 0.1 eV. VASP, on the same structures, came within 0.02 eV of 18 r²SCAN barriers of closed-shell defects in hosts with a gap, on average, and 0.11 at worst.", "doubts": ["Some of these results are doubtful; see the notes after them."], "migration_barrier_eV": {"r2SCAN": 1.93, "HSE06": 1.97}, "r2SCAN_barrier_is_for_travel": "within the (0 0 1) plane", "directions": {"about": "These are r²SCAN's as relaxed, and those by extent count from form A. Directions and planes are in the conventional cell, and stand for their equivalents, which together may span more dimensions than one path does. All but the lowest had a lighter search, and so are upper bounds.", "r2SCAN_barriers_by_extent_of_travel_eV": {"within the (0 0 1) plane": 1.93}}, "path": {"about": "Structures and energies here are r²SCAN's as relaxed, before the final single points, and energies count from form A. A letter stands for all of a form's copies by symmetry, and a hop may be taken either way. Up to five of the lowest forms are listed, with those on the path. Other atoms than those named may lie well off their sites.", "forms": {"A": {"r2SCAN_energy_eV": 0.0, "is": "Zr between the sites. Nearest to the guest are 5 C at 2.07 to 2.36 Å, 5 Si at 2.36 to 2.51 Å and 1 C at 2.58 Å."}, "B": {"r2SCAN_energy_eV": 0.41, "is": "Zr between the sites. Nearest to the guest are 6 C at 2.20 to 2.43 Å and at least 6 Si at 2.27 to 2.51 Å."}, "C": {"r2SCAN_energy_eV": 0.6, "is": "Zr 0.4 Å from a site of Si, with a displaced Si atom 2.4 Å from it. Nearest to the guest are 2 C at 2.08 to 2.10 Å, 2 C at 2.35 to 2.36 Å and 1 Si at 2.41 Å."}, "D": {"r2SCAN_energy_eV": 0.83, "is": "Zr between the sites. Nearest to the guest are 1 C at 1.94 Å, 2 Si at 2.32 Å and 4 C at 2.35 to 2.38 Å."}, "E": {"r2SCAN_energy_eV": 0.9, "is": "Zr on a site of Si, with a displaced Si atom 2.4 Å from it. Nearest to the guest are 4 C at 2.13 to 2.32 Å and 1 Si at 2.37 Å."}, "F": {"r2SCAN_energy_eV": 1.23, "is": "Zr on a site of Si, with a displaced Si atom 2.4 Å from it. Nearest to the guest are 4 C at 2.13 to 2.29 Å and 1 Si at 2.38 Å."}}, "hops": [{"hop": 1, "between": ["A", "B"], "largest_moves": "Si by 0.8 Å", "r2SCAN_energies_along_it_eV": [0.04, 0.23, 0.63, 0.5, 0.41]}, {"hop": 2, "between": ["F", "B"], "largest_moves": "Si by 2.1 Å, Zr by 1.8 Å and Si by 1.0 Å", "r2SCAN_energies_along_it_eV": [1.23, 1.54, 1.93, 1.36, 0.95, 0.56, 0.48, 0.41], "is_the_highest": true, "its_moments_or_occupations_change_on_the_way": true}, {"hop": 3, "between": ["E", "F"], "largest_moves": "Si by 1.0 Å and Si by 0.9 Å", "r2SCAN_energies_along_it_eV": [0.92, 1.34, 1.49, 1.35, 1.23]}], "a_sequence_of_hops_that_repeats": [1, 2, 3, 3, 2, 1], "at_the_highest_saddle": "Nearest to the guest are 3 C at 2.11 to 2.24 Å and 3 Si at 2.33 to 2.53 Å."}, "other_spins_with_energies_over_this_lowest_form": [{"unpaired_electrons": 0, "is_a_closed_shell": true, "lowest_form_eV": {"r2SCAN": 0.05, "HSE06": 0.05}, "top_of_its_path_eV": {"r2SCAN": 1.45, "HSE06": 1.5}}], "r2SCAN_as_relaxed_by_sites_in_the_supercell_eV": {"96": 1.85, "400": 1.93, "96, for the larger cell's form and saddle": 1.85}, "structures": {"about": "The cells are the host's r²SCAN ones. The atoms are those within 4.5 Å of the guest, in Å from it, as r²SCAN relaxed them. The saddle needn't lie beside the lowest form.", "space_group": "P6_3mc (186)", "conventional_cell_ang": [[3.078, 0.0, 0.0], [-1.539, 2.665, 0.0], [0.0, 0.0, 10.077]], "supercell_ang": [[15.388, 0.0, 0.0], [-7.694, 13.326, 0.0], [0.0, 0.0, 20.153]], "lowest_form": ["Zr 0.00 0.00 0.00", "C 0.00 -1.57 1.35", "C -1.59 1.21 1.05", "C 1.59 1.21 1.04", "C 1.64 -0.56 -1.60", "C -1.64 -0.56 -1.60", "Si -1.72 1.27 -1.01", "Si 1.72 1.28 -1.00", "Si 0.00 -1.62 -1.75", "Si -1.63 -0.69 1.77", "Si 1.63 -0.70 1.77", "C 0.00 2.06 -1.55", "Si 0.00 2.12 1.68", "Si -3.09 -1.50 -0.90", "Si 3.10 -1.50 -0.90", "C -3.11 -1.52 1.01", "C 3.11 -1.52 1.01", "Si 0.00 -3.32 1.70", "C 0.00 -3.43 -1.61", "Si 1.51 -0.64 -3.49", "Si -1.51 -0.64 -3.49", "Si 0.00 3.84 -0.90", "C 0.00 3.85 0.99", "C -1.57 -0.61 3.61", "C 1.58 -0.61 3.61", "Si 0.00 2.05 -3.46", "Si -3.11 2.07 1.64", "Si 3.11 2.07 1.64", "C 0.00 2.05 3.54", "C 0.00 0.30 -4.11", "C -3.18 2.12 -1.59", "C 3.18 2.12 -1.59", "Si 0.00 0.27 4.17"], "highest_saddle": ["Zr 0.00 0.00 0.00", "C 0.99 1.46 -1.16", "C -0.89 -1.60 -1.08", "C -1.03 0.49 1.92", "Si -1.50 1.72 0.47", "Si 2.39 0.49 -0.45", "Si 0.67 -2.41 -0.42", "C 2.13 0.45 1.51", "C 0.60 -2.18 1.52", "C 2.19 -1.35 -1.01", "Si 0.62 1.39 2.31", "Si -0.99 -1.35 2.28", "C -2.58 1.44 -1.00", "Si 0.64 3.06 -0.36", "Si 0.72 1.35 -2.93", "Si -0.89 -1.37 -2.89", "Si -2.43 -2.25 -0.35", "Si 2.17 -1.33 2.16", "C 0.66 3.13 1.58", "C 0.65 -0.45 -3.51", "C -2.47 -2.23 1.56", "Si -2.62 1.28 2.45", "Si 2.19 -1.34 -2.90", "Si -2.40 1.35 -2.86", "Si -4.01 0.46 -0.32", "C -2.41 3.02 1.57", "Si -2.54 3.29 -0.72", "C 3.86 1.37 -1.02", "C -0.86 2.22 -3.50", "C -0.87 4.04 -1.04", "C -2.42 -0.44 -3.48", "C -3.96 -1.32 -0.96", "C 0.66 -4.11 -1.01", "Si 3.73 -2.23 -0.36", "C -4.04 0.43 1.59", "C 0.65 1.34 4.15", "C -0.91 -1.36 4.14", "Si 3.69 1.34 2.16"]}, "notes_on_the_results": {"doubts": ["If the spin changes on the way, to 0 unpaired electrons, the barrier in r²SCAN could be as low as 1.45 eV. The crossing between the spins wasn't calculated.", "If the spin changes on the way, to 0 unpaired electrons, the barrier in HSE06 could be as low as 1.50 eV. The crossing between the spins wasn't calculated."]}, "warnings_in_any_run_including_those_set_aside": {"cutoff_below_recommended": "The cutoff of 420 eV is below the recommended 500 eV.", "changed_orbitals": "An atom's p, d or f electrons moved to other orbitals or atoms between two SCF runs.", "lost_moment": "An atom or the cell lost its initial magnetic moment.", "changed_spin": "The magnetic moment of an atom or the cell changed by 0.1 Bohr magnetons between two SCF runs.", "neb_electronic_states": "The barrier may be based on energies from two different electronic states.", "neb_end_point": "The first end point is at least 0.232 eV higher than another geometry on the same side of the energy maximum, so the barrier from this end point is underestimated.", "band_order_not_read": "Two electronic states cross at the path's highest point.", "barrier_in_doubt": "The path is highest at an end point, so it has no barrier, to the accuracy of force_tolerance.", "gap_may_close": "At the last end point: The band gap may be spurious or overestimated because this calculation uses exact exchange with too few k-points."}, "run_times": ["a first look at one charge, with several r²SCAN relaxations side by side, in our DFT code (97 atoms): 226 s on 16 vCPUs (AMD EPYC).", "a stretch of the search, which is many r²SCAN relaxations and elastic bands, in our DFT code, 10 runs (97 to 401 atoms): 4,262 to 7,025 s each on 16 vCPUs (AMD EPYC).", "r²SCAN single point, in our DFT code, 7 runs (97 atoms): 10 to 16 s each on 16 vCPUs (AMD EPYC).", "a stretch of the search, which is many r²SCAN relaxations and elastic bands, in our DFT code, 6 runs (401 atoms): 1,491 to 8,126 s each on 32 vCPUs (AMD EPYC).", "r²SCAN single point, at the higher cutoff and on the finer mesh, in our DFT code, 5 runs (401 atoms): 298 to 659 s each on 16 vCPUs (AMD EPYC).", "relaxations in r²SCAN and then in HSE06, in our DFT code, 3 runs (97 atoms): 59 to 140 s each on 16 vCPUs (AMD EPYC).", "elastic bands in r²SCAN and then in HSE06, with their ends' relaxations, in our DFT code, 2 runs (97 atoms): 541 to 1,831 s each on 16 vCPUs (AMD EPYC).", "HSE06 single point, in our DFT code, 2 runs (97 atoms): 35 to 94 s each on 16 vCPUs (AMD EPYC).", "r²SCAN single points that test a closed shell against spin-polarised states, in our DFT code (401 atoms): 708 s on 16 vCPUs (AMD EPYC).", "r²SCAN and HSE06 single points that test a closed shell against spin-polarised states, in our DFT code, 2 runs (97 atoms): 231 to 248 s each on 16 vCPUs (AMD EPYC)."]}